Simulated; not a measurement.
{"formula": "Pd2ZrAl", "space_group": "P4/mmm", "property": "orbital make-up of the electronic states", "method": {"name": "r²SCAN, with Löwdin's projections of the states", "program": "our DFT code", "known_error": "In our tests on 61 crystals, our DFT code and VASP agreed within 0.05 eV on a centre and 1 point on a share nine times in ten, but another choice of orbitals often changes a share by 10 to 60% of itself, and typically moves a centre by 0.1 eV, or by 0.3 for an early metal's d and 0.7 for a metal's p."}, "notes": ["Our DFT code projects the states on free atoms' orbitals, made orthogonal by Löwdin's method, and our own script averages over energy, so counts and shares are approximate.", "A shell's centre is the mean energy of the middle 80% of its filled states, over all its element's atoms, and its marks are the means around their 10% and 90% points. Its count includes its share of the bonds, so a formally empty shell has one too.", "Energies are from the Fermi level, and states are counted down to −12 eV, or −17 for Zr 4d and Al 3p. A shell may have gaps between its marks, so its centre is a mean and needn't be a level. Weight in a distant band can pull a mark far out, and the centre too.", "Densities of states are of both spins, and are converged to about 5%, except beside narrow peaks and in dips. Those at the Fermi level are averaged over about 0.1 eV, so beside a steep edge they take in its tail.", "The rest of the states lies in shells that aren't named, such as most elements' outer s, or in no orbital, as between the atoms. Most metals' empty p shells aren't projected on, so their neighbours' counts and shares take in part of that weight."], "caution": "The crystal's structure or ground state is in some doubt; see the notes after the results.", "structure": {"cell": {"a": 3, "c": 7.155}, "sites": [["Pd", "2g", 0, 0, 0.2879], ["Zr", "1c", 0.5, 0.5, 0], ["Al", "1d", 0.5, 0.5, 0.5]], "relaxed_in": "r²SCAN", "starting_structure": "a calculated one from the Open Quantum Materials Database"}, "values": {"filled_shells": {"Pd 4d": {"electrons_per_atom": 9.3, "centre_eV": -3.89, "lower_mark_eV": -5.4, "upper_mark_eV": -2.4}, "Zr 4d": {"electrons_per_atom": 3.0, "centre_eV": -2.04, "lower_mark_eV": -4.7, "upper_mark_eV": -0.3}, "Al 3p": {"electrons_per_atom": 2.2, "centre_eV": -4.11, "lower_mark_eV": -7.5, "upper_mark_eV": -0.8}}, "states_at_the_fermi_level_per_eV_per_atom": 0.48, "mean_states_per_eV_per_atom_in_ranges_from_the_fermi_level": {"−1.5 to 0 eV": 0.55, "−0.3 to 0 eV": 0.46, "0 to 0.3 eV": 0.58, "0 to 1.5 eV": 0.58}, "shares_at_the_fermi_level_percent": {"Zr 4d": 52, "Pd 4d": 22, "Al 3p": 13, "the rest": 12}, "states_at_the_fermi_level_per_eV_per_atom_of_its_element": {"Pd 4d": 0.22, "Zr 4d": 1.01, "Al 3p": 0.26}}, "ground_state": {"method": "r²SCAN", "program": "our DFT code", "energy_above_hull_meV_per_atom": 66, "magnetic_order": "ferromagnetic", "kind_of_order_is_decided_in_this_method": false}, "notes_on_the_results": {"notes": ["Within 1.5 eV of the Fermi level the density of states, per eV and atom and averaged over about 0.1 eV, is highest (0.66) at −0.55 eV. Within 1.5 eV of the Fermi level it is lowest (0.38) at the upper end of that range.", "The remaining notes are on the crystal's structure and ground state.", "The crystal lies 66 meV per atom above another structure of this formula, one from OQMD in space group P6_3/mmc.", "Another structure of this formula, one from the Materials Project in space group Fm-3m, lies 39 meV per atom below the crystal.", "The magnetic order is undecided, since the lowest states are too close to rank with confidence. DFT often gives a metal weak moments that the real one lacks, so this one's may not be real."]}, "run_times": {"this_property": ["Our DFT code, r²SCAN single point with density of states (4 atoms, 720 k-points, 4,356-point k-mesh for the density of states, spin-polarised): 84 s on 4 vCPUs (Intel Xeon).", "Our DFT code, r²SCAN single point with density of states, 2 runs (4 atoms, 2,592 k-points, 4,356-point k-mesh for the density of states, spin-polarised): 35 to 92 s each on 16 vCPUs (Intel Xeon).", "Together these used 39 vCPU-minutes."]}}